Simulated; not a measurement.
{"formula": "Na2MnNpCl8", "space_group": "P2/m", "property": "refractive index and optical absorption", "method": {"name": "r²SCAN+U+rVV10 by independent particles, moved to HSE06's gap, without excitons, local fields, phonons or spin–orbit coupling", "program": "dft", "known_error": "We have no test on magnets, and in our tests on 54 other crystals with direct gaps over 1.2 eV, it missed the refractive index measured below the gap by 3% on average."}, "notes": ["Spin–orbit coupling, which is left out, splits a partly filled f shell, and may change the gap and this spectrum markedly.", "The onsets share the error of HSE06's gap. We have no test on such magnets, and in our tests on four magnetic dioxides of actinides HSE06 missed the measured gap by 0.3 eV on average.", "Coordinates of k are in the reciprocal axes of the conventional cell.", "The remaining notes are on the crystal's structure and ground state.", "A partly filled 5f shell has several states in r²SCAN, and a calculation can end in one that is up to 0.1 eV per atom above the lowest, with another gap and another ranking of the magnetic orders.", "The ground state's moments on neptunium are the spins alone, without the orbital moments that spin–orbit coupling brings. The real moments on neptunium, and their order, may be quite different, or they may vanish.", "r²SCAN puts the filled 5f levels of neptunium too high and the empty ones too low, so the real gap may be much wider than r²SCAN's, as it was by 1.5 to 2 eV in our tests of three dioxides.", "r²SCAN+U+rVV10 can choose the wrong magnetic order, or give one to a crystal that really has none."], "caution": "The crystal's structure or ground state is in some doubt; see the notes after the results.", "values": {"refractive_index_at_long_wavelengths": 1.77, "electronic_permittivity": 3.13, "refractive_index_at_589_nm": 1.82, "refractive_index_at_589_nm_by_polarisation": {"at 34° from a": 1.77, "at 37° from c": 1.83, "along b": 1.85}, "birefringence_at_long_wavelengths": 0.06, "birefringence_at_589_nm": 0.078, "abbe_number": null, "onset_of_direct_absorption_at_1_per_μm_eV": 2.72, "onset_above_band_gap_eV": 0.32, "onset_of_direct_absorption_at_10_per_μm_eV": 5.16, "direct_absorption_at_589_nm_per_μm": 0, "efficiency_of_an_ideal_solar_cell_0.5_μm_thick_by_direct_absorption_percent": 6.6}, "structure": {"cell": {"a": 6.079, "b": 7.965, "c": 6.397, "beta": 93.34}, "sites": [["Na", "2i", 0, 0.2325, 0], ["Mn", "1g", 0.5, 0, 0.5], ["Np", "1h", 0.5, 0.5, 0.5], ["Cl", "2m", 0.2591, 0, 0.1916], ["Cl", "2n", 0.245, 0.5, 0.1618], ["Cl", "4o", 0.2689, 0.2544, 0.6526]], "relaxed_in": "r²SCAN+U+rVV10 (U = 1.7 eV on Mn)", "starting_structure": "a calculated one from the Alexandria database"}, "ground_state": {"method": "r²SCAN+U+rVV10", "program": "dft", "energy_above_hull_meV_per_atom": 34, "magnetic_order": "ferromagnetic", "kind_of_order_is_decided_in_this_method": false}, "notes_on_the_results": {"notes": ["Every transition is moved up by 1.16 eV, which makes the least direct gap 2.43 eV, as in HSE06. The band gap in HSE06 is 2.40 eV, and without phonons nothing is absorbed between the two.", "The transition across r²SCAN+U+rVV10's least direct gap, at a point near k = (0.3, 0.5, 0.21), is forbidden or nearly so: its Kane energy 2|p|²/m is under 0.01 eV. No transition at that point up to 3.0 eV higher has a mean Kane energy of 1 eV.", "Some polarisation reaches 1 per μm at 2.59 eV, and each has done so by 3.24 eV. But they don't all reach it at once until 3.51 eV.", "Up to 9 eV, the mean ε₂, smoothed by 0.1 eV, has peaks of 0.61 at 4.2 eV, 2.2 at 6.2 eV and 2.7 at 8.4 eV.", "The mean index rises by 0.0510 from 656 to 486 nm, for an Abbe number of 16.0, which doesn't count, since the crystal absorbs at or near those wavelengths.", "Sunlight (AM1.5G) offers 7.5 mA/cm² above the band gap of 2.40 eV, of which a film 500 nm thick on a mirror, with no reflection at its front, absorbs 3.4. With only the radiative loss of a perfect absorber with that gap, a film's efficiency would be 6.6%.", "In a magnet one shift for all transitions is crude, and those within an ion's own shell, which colour many such crystals, are missing. With Np, spin–orbit coupling could lower the edge by anything from almost nothing to about 1.2 eV, and no value from this spectrum is corrected for that. If p, d or f levels of Np form a band edge, spin–orbit coupling mixes them, which can brighten a weak or forbidden transition, though not one that parity forbids, and can shrink the spread between polarisations. r²SCAN+U+rVV10 misplaces the f levels of Np, so the transitions from or to them are unreliable.", "The remaining notes are on the crystal's structure and ground state.", "The magnetic order is undecided, since the lowest states are too close to rank with confidence.", "The gap depends on the order: in r²SCAN+U+rVV10 and on the same k-points, another state, with opposed spins and no net moment, has a gap that is 0.23 eV wider."]}, "run_times": {"this_property": ["HSE06 single point with band energies, 2 runs (12 atoms, 24 k-points, bands at 6 k-points, spin-polarised): 2.5 to 4.3 min each on 16 vCPUs.", "PBEsol+U single point, 2 runs (12 atoms, 8 k-points, spin-polarised): 11 s to 1.8 min each on 4 vCPUs (Intel Xeon).", "PBEsol+U search for the lowest filling of the orbitals (12 atoms, 8 k-points, spin-polarised, light settings): 2.4 min on 4 vCPUs (Intel Xeon).", "r²SCAN+U+rVV10 single point with independent-particle optics, 2 runs (12 atoms, 126 k-points, spin-polarised): 92 s (1 k-point for the optics, 36 empty bands) and 8.3 min (74 empty bands, k·p interpolation between the k-points) on 16 vCPUs (Intel Xeon).", "Together these used 4.8 vCPU-hours."]}}